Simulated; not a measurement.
{"formula": "ScAu2Al2", "space_group": "P4/nmm", "property": "electric field gradients and quadrupole couplings", "method": {"name": "r²SCAN", "program": "dft", "known_error": "These runs use's own PAW data, which differ from the ground state's."}, "notes": ["The gradients are for atoms at rest. Vzz is the tensor's principal value of largest size. A coupling is the size of eQVzz/h, for the isotope's tabulated quadrupole moment Q (Stone, IAEA, INDC(NDS)-0833, 2021). A site's number counts its element's sites in the structure's order.", "Spin–orbit coupling is left out, which can move the gradients at and beside Au. In our tests it moved some heavy elements' by next to nothing, and Bi's in Bi₂Se₃ by over half."], "caution": "Some of these results are doubtful; see the notes after them.", "structure": {"origin_choice": 2, "cell": {"a": 4.179, "c": 10.615}, "sites": [["Sc", "2c", 0.25, 0.25, 0.2498], ["Au", "2a", 0.75, 0.25, 0], ["Au", "2c", 0.25, 0.25, 0.6372], ["Al", "2b", 0.75, 0.25, 0.5], ["Al", "2c", 0.25, 0.25, 0.864]], "relaxed_in": "r²SCAN", "starting_structure": "a calculated one from the Alexandria database"}, "values": {"sites": {"Sc": {"Vzz_1e21_V_per_m2": 2.03, "asymmetry": 0.0, "isotope": "45Sc", "quadrupole_coupling_size_MHz": 10.8, "highest_NQR_line_MHz": 2.32}, "Au1": {"Vzz_1e21_V_per_m2": -6.37, "asymmetry": 0.0, "Vzz_axis": "along c", "isotope": "197Au", "quadrupole_coupling_size_MHz": 84.2, "highest_NQR_line_MHz": 42.1}, "Au2": {"Vzz_1e21_V_per_m2": 4.57, "asymmetry": 0.0, "Vzz_axis": "along c (towards a neighbouring Al)", "isotope": "197Au", "quadrupole_coupling_size_MHz": 60.4, "highest_NQR_line_MHz": 30.2}, "Al1": {"Vzz_1e21_V_per_m2": -0.05, "asymmetry": 0.0, "isotope": "27Al", "quadrupole_coupling_size_MHz": 0.186, "highest_NQR_line_MHz": 0.056}, "Al2": {"Vzz_1e21_V_per_m2": -0.7, "asymmetry": 0.0, "isotope": "27Al", "quadrupole_coupling_size_MHz": 2.49, "highest_NQR_line_MHz": 0.747}}}, "ground_state": {"method": "r²SCAN", "program": "dft", "energy_above_hull_meV_per_atom": 82, "magnetic_order": "none"}, "notes_on_the_results": {"notes": ["At Au1, a coarser mesh of k-points changes the gradient by 6%.", "By Löwdin's projections in the DFT code, Au1's d orbitals hold 9.61 electrons, and dxy + dx²−y² − (dxz + dyz)/2 − dz² is +0.01, with z along the axis of Vzz; Au2's d orbitals hold 9.55 electrons, and dxy + dx²−y² − (dxz + dyz)/2 − dz² is +0.02, with z along the axis of Vzz. These counts move charge from anions to cations, so they compare only between sites with like neighbours, and to about 0.03 electron. A positive imbalance makes Vzz more positive, but uneven p orbitals, which aren't counted, often outweigh it.", "The gradient at Au1 and Au2 is less sure than the known error says. Those of linear gold(I) were 11 to 38% too small, and those of square-planar gold(III) up to 1.9 mm/s off, most of all where the measured one is near zero.", "At Sc, Al1 and Al2, a coarser mesh of k-points may change the gradient by up to a quarter, or by 0.04 × 10²¹ V/m² where it is small."]}, "run_times": {"this_property": ["r²SCAN single point with electric field gradients (10 atoms, 2,250 k-points): 2.2 min on 4 vCPUs (Intel Xeon).", "r²SCAN single point with electric field gradients on a coarser k-mesh as a check (10 atoms, 968 k-points): 49 s on 4 vCPUs (Intel Xeon).", "r²SCAN single point (10 atoms, 486 k-points): 31 s on 4 vCPUs (Intel Xeon).", "Together these used 14 vCPU-minutes."]}}